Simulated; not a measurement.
{"formula": "Sc2MgIr5B2", "space_group": "P4/mbm", "property": "relaxed structure and formation energy", "method": {"name": "r²SCAN", "program": "our DFT code", "known_error": "On alloys and other crystals with few anions or none in our tests, it missed measured formation enthalpies by 0.05 eV per atom and volumes by 1.5% on average. Its competing phases and elements may have used any of our builds. Put on one zero, their energies agreed within 0.13 meV per atom in nine of ten, but about one magnetic run in fifty ended in another state."}, "notes": ["A learned potential took the relaxation's first steps, and DFT finished it. No distortion of lower symmetry was looked for, except any that an order of spins or orbitals brings, so the crystal may be unstable against one.", "The values with spin–orbit coupling rest on a further run, with no atom moved. All the others leave it out. In our tests on six compounds, our DFT code and VASP differed by 0.01 eV per atom on average in the coupling's effect on the formation energy.", "The hull is built from a list of measured and predicted phases of these elements, in the same method. Most of those were relaxed by a learned potential and then loosely by DFT, which in a few left the potential's cell as it was.", "In our tests the cohesive energies of 22 transition metals missed by 0.4 eV per atom on average, and a compound carries its elements' errors in proportion.", "The states at the Fermi level are averaged over about 0.1 eV.", "A label such as Ir1 counts that element's sites, in the structure's order.", "The formation energy is relative to hcp Sc (ferromagnetic in r²SCAN, unlike the real metal; the moments lower that metal by about 40 meV per Sc atom), hcp Mg, fcc Ir and α-rhombohedral B.", "Our list of phases has no other structure of this formula, so none was compared."], "structure": {"cell": {"a": 9.483, "c": 3.012}, "sites": [["Sc", "4g", 0.1778, 0.6778, 0], ["Mg", "2a", 0, 0, 0], ["Ir", "2c", 0, 0.5, 0.5], ["Ir", "8j", 0.0694, 0.2202, 0.5], ["B", "4g", 0.3748, 0.8748, 0]], "relaxed_in": "r²SCAN", "before_relaxation": {"source": "a calculated one from the Alexandria database", "space_group": "P4/mbm", "cell": {"a": 9.564, "c": 3.023}, "sites": [["Sc", "4g", 0.1777, 0.6777, 0], ["Mg", "2a", 0, 0, 0], ["Ir", "2c", 0, 0.5, 0.5], ["Ir", "8j", 0.0693, 0.2198, 0.5], ["B", "4g", 0.3751, 0.8751, 0]]}}, "values": {"formation_energy_eV_per_atom": -0.854, "energy_above_hull_meV_per_atom": 0, "cohesive_energy_eV_per_atom": 6.63, "band_gap_eV": 0.0, "states_at_fermi_level_per_eV_per_atom": 0.31, "unenhanced_sommerfeld_coefficient_mJ_per_K2_per_mol_of_atoms": 0.73, "density_g_per_cm3": 13.45, "volume_Å3_per_atom": 13.54, "magnetic_order": "none", "formation_energy_with_spin_orbit_eV_per_atom": -0.837, "band_gap_with_spin_orbit_eV": 0.0, "states_at_fermi_level_with_spin_orbit_per_eV_per_atom": 0.31, "dimensions_of_bonding": 3, "is_polar": false, "nearest_neighbours_Å": {"Ir–B": 2.17, "Sc–B": 2.64, "Mg–Ir": 2.66}, "neighbours": {"Sc": "3 B (1 at 2.64 and 2 at 2.92 Å), 10 Ir (2 at 2.82, 4 at 2.86 and 4 at 2.95 Å) and 2 Sc at 3.01 Å", "Mg": "8 Ir at 2.66 Å and 2 Mg at 3.01 Å", "Ir1": "4 B at 2.26 Å, 6 Ir (4 at 2.73 and 2 at 3.01 Å) and 4 Sc at 2.82 Å", "Ir2": "2 B at 2.17 Å (88° apart), 2 Mg at 2.66 Å, 6 Ir at 2.73 to 3.10 Å and 4 Sc (2 at 2.86 and 2 at 2.95 Å)", "B": "6 Ir (4 at 2.17 and 2 at 2.26 Å) and 3 Sc (1 at 2.64 and 2 at 2.92 Å)"}, "shortest_distances_of_other_pairs_Å": {"Sc–Mg": 3.49}, "lowest_mixture_of_other_formulas": [{"formula": "Sc3Ir5B2", "space_group": "P4/mbm", "share_of_atoms": 0.467, "formation_energy_eV_per_atom": -0.961, "structure_is_from": "the Materials Project"}, {"formula": "Mg2Ir2B", "space_group": "Immm", "share_of_atoms": 0.25, "formation_energy_eV_per_atom": -0.568, "structure_is_by_analogy": true}, {"formula": "Sc2Ir6B", "space_group": "Fm-3m", "share_of_atoms": 0.15, "formation_energy_eV_per_atom": -0.825, "structure_is_from": "OQMD"}, {"formula": "Sc2Ir5B3", "space_group": "P4/mbm", "share_of_atoms": 0.133, "formation_energy_eV_per_atom": -0.839, "structure_is_from": "our own calculations"}], "energy_above_that_mixture_meV_per_atom": -28}, "notes_on_the_results": {"notes": ["The relaxed crystal is itself among the listed phases, one from Alexandria.", "No lower state came from starting with parallel spins."]}, "run_times": {"relaxation_and_ground_state": ["The learned potential PET-MAD, first guess at the structure, which DFT may not use (20 atoms): 15 s on 4 vCPUs (AMD EPYC).", "Our DFT code, r²SCAN single point, 4 runs (20 atoms): from 24 s (112 k-points, light settings) to 48 s (112 k-points, spin-polarised, light settings) on 4 vCPUs (Intel Xeon), summing to 2.3 min.", "Our DFT code, r²SCAN single point (20 atoms, 324 k-points): 21 s on 16 vCPUs (Intel Xeon).", "Our DFT code, r²SCAN relaxation, 2 runs (20 atoms): 15 s (144 k-points, 5 steps) and 20 s (324 k-points, 3 steps) on 16 vCPUs (Intel Xeon).", "Our DFT code, r²SCAN single point with band energies (20 atoms, 162 k-points, bands at 114 k-points): 29 s on 16 vCPUs (Intel Xeon).", "Our DFT code, r²SCAN single point with density of states (20 atoms, 90 k-points, 720-point k-mesh for the density of states): 26 s on 16 vCPUs (Intel Xeon).", "Our DFT code, r²SCAN+SOC single point with density of states (20 atoms, 90 k-points, 720-point k-mesh for the density of states): 49 s on 16 vCPUs (Intel Xeon).", "Together these used 53 vCPU-minutes."]}}